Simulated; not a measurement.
{"formula": "La3PdN", "space_group": "P2/m", "property": "orbital make-up of the electronic states", "method": {"name": "r²SCAN+rVV10, with Löwdin's projections of the states", "program": "our DFT code", "known_error": "In our tests on 61 crystals, our DFT code and VASP agreed within 0.05 eV on a centre and 1 point on a share nine times in ten, but another choice of orbitals often changes a share by 10 to 60% of itself, and typically moves a centre by 0.1 eV, or by 0.3 for an early metal's d and 0.7 for a metal's p."}, "notes": ["Our DFT code projects the states on free atoms' orbitals, made orthogonal by Löwdin's method, and our own script averages over energy, so counts and shares are approximate.", "A shell's centre is the mean energy of the middle 80% of its filled states, over all its element's atoms, and its marks are the means around their 10% and 90% points. Its count includes its share of the bonds, so a formally empty shell has one too.", "What a shell has below the lowest energy that is counted, as in the 2s bands of N, O and F, is left out, so its count can be short.", "Energies are from the Fermi level, and states are counted down to −12 eV. A shell may have gaps between its marks, so its centre is a mean and needn't be a level. Weight in a distant band can pull a mark far out, and the centre too.", "Densities of states are of both spins, and are converged to about 5%, except beside narrow peaks and in dips. Those at the Fermi level are averaged over about 0.1 eV, so beside a steep edge they take in its tail.", "The rest of the states lies in shells that aren't named, such as most elements' outer s, or in no orbital, as between the atoms. Most metals' empty p shells aren't projected on, so their neighbours' counts and shares take in part of that weight.", "The d shell of La is wide enough to take in part of the neighbours' states, so its weight in the filled states and at the Fermi level can be too high.", "The f shell of La is empty in the free atom, so its count is mixed in from other states, and its weight in the filled states and at the Fermi level depends much on the projection."], "caution": "The crystal's structure or ground state is in some doubt; see the notes after the results.", "structure": {"cell": {"a": 7.8, "b": 3.761, "c": 8.824, "beta": 106.76}, "sites": [["La", "2m", 0.2025, 0, 0.4605], ["La", "2m", 0.4077, 0, 0.1552], ["La", "2n", 0.1642, 0.5, 0.8049], ["Pd", "1a", 0, 0, 0], ["Pd", "1h", 0.5, 0.5, 0.5], ["N", "1e", 0.5, 0.5, 0], ["N", "1f", 0, 0.5, 0.5]], "relaxed_in": "r²SCAN+rVV10", "starting_structure": "a calculated one from the Alexandria database"}, "values": {"filled_shells": {"La 5d": {"electrons_per_atom": 1.9, "centre_eV": -1.86, "lower_mark_eV": -3.8, "upper_mark_eV": -0.2}, "La 4f": {"electrons_per_atom": 0.2, "centre_eV": -2.01, "lower_mark_eV": -3.6, "upper_mark_eV": -0.2}, "Pd 4d": {"electrons_per_atom": 9.2, "centre_eV": -3.31, "lower_mark_eV": -3.8, "upper_mark_eV": -2.8}, "N 2p": {"electrons_per_atom": 3.9, "centre_eV": -3.09, "lower_mark_eV": -3.9, "upper_mark_eV": -2.1}}, "states_at_the_fermi_level_per_eV_per_atom": 0.51, "mean_states_per_eV_per_atom_in_ranges_from_the_fermi_level": {"−1.5 to 0 eV": 0.56, "−0.3 to 0 eV": 0.73, "0 to 0.3 eV": 0.61, "0 to 1.5 eV": 0.84}, "shares_at_the_fermi_level_percent": {"La 5d": 71, "La 4f": 7, "Pd 4d": 5, "N 2p": 3, "the rest": 14}, "states_at_the_fermi_level_per_eV_per_atom_of_its_element": {"La 5d": 0.61, "La 4f": 0.058, "Pd 4d": 0.13, "N 2p": 0.077}}, "ground_state": {"method": "r²SCAN+rVV10", "program": "our DFT code", "energy_above_hull_meV_per_atom": 94, "magnetic_order": "ferromagnetic"}, "notes_on_the_results": {"notes": ["Within 1.5 eV of the Fermi level the density of states, per eV and atom and averaged over about 0.1 eV, is highest (1.16) at the upper end of that range. Within 1.5 eV of the Fermi level it is lowest (0.11) at −1.15 eV.", "The remaining notes are on the crystal's structure and ground state.", "The crystal lies 94 meV per atom above another structure of this formula, one built by analogy with a form of La₃ZnN, in space group Pnma.", "DFT often gives a metal weak moments that the real one lacks, so this one's may not be real."]}, "run_times": {"this_property": ["Our DFT code, r²SCAN+rVV10 single point with density of states (10 atoms, 250 k-points, 1,296-point k-mesh for the density of states, spin-polarised): 2.9 min on 16 vCPUs (Intel Xeon)."]}}